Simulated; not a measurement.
{"material": "amorphous Ti₃₀Zr₂₈Si₂₆Nb₁₆ oxide", "family": "amorphous high-κ oxides", "design": {"base": "Zr", "second": "Ti", "second_percent": 30, "third": "Nb", "third_percent": 16, "fourth": "Si", "fourth_percent": 26, "nitrogen": 0}, "nominal_atomic_percent": {"Nb": 5.19, "O": 67.53, "Si": 8.44, "Ti": 9.74, "Zr": 9.09}, "method": "One cell of this glass, which learned potentials quenched from the melt and DFT then relaxed. One cell's values scatter about the glass's. Springs kept the hot anions from pairing. So fast a quench leaves more disorder than a real glass has, and the composition may really crystallise or unmix. VASP then calculated the cells in r²SCAN+rVV10 at one k-point, without spin. A cell counts as relaxed if no force is over 0.15 eV/Å. A learned potential proposes how the ions follow a strain or a field, and directions in which it slides are pinned. That can leave one cell's modulus a fifth too high. The moduli are Voigt's averages, an upper bound. Neighbours are counted within 1.32 times the cation's usual distance to its three nearest anions, and their means are over the cations. The mean bond length averages each kind of bond's median. The formation energy is from the elements' crystals and molecules, whose runs had their own cutoff and k-meshes, with no correction. The electrons' responses are plain r²SCAN's. The spectrum is of independent electrons on a finer mesh, with the empty bands raised by HSE06's shift. Tauc's line is fitted where α is 30,000 to 200,000 per cm, and no gap is given where it ends well below the cells' lowest transitions. The index is at 633 nm, from ε∞ in a finite field, with that spectrum's dispersion.", "check_against_measurements": {"summary": "Against measurements on dense films and bulk glasses of oxides and oxynitrides, this method's mean error, and its root-mean-square error in a change, were: density 1% low and 5% (45 cases); Young's modulus 18% low and 21% (29 cases); index 1% high and 3% (34 cases); dielectric constant κ 3% low and 37% (76 cases); Tauc gap 13% low and 23% (31 cases, and 1 with no value). Over amorphous materials of all sorts, they were 1% high and 2% for 50 bond lengths, and 1% high and 13% for 53 coordination numbers. No formation energy or thermal conductivity was compared.", "properties": {"density": {"bar": "met", "least_change_taken_as_resolved": "12%"}, "Young's modulus": {"bar": "missed, with an error in a change of 21% (23% among films), against a bar of 11% and 64% for predicting no change", "least_change_taken_as_resolved": "26%"}, "refractive index": {"bar": "missed, with an error in a change of 4.1% among films, against a bar of 3.5% and 19% for predicting no change", "least_change_taken_as_resolved": "7%"}, "dielectric constant κ": {"bar": "missed, with an error in a change of 37% (45% among films), against a bar of 15% and 90% for predicting no change", "least_change_taken_as_resolved": "57%"}, "Tauc gap": {"bar": "missed, with an error in a change of 23%, against a bar of 9% and 39% for predicting no change", "least_change_taken_as_resolved": "26%"}, "mean bond length": {"bar": "missed, with an error in a change of 2.7% among films, against a bar of 2% and 22% for predicting no change", "least_change_taken_as_resolved": "4%"}, "mean coordination number": {"bar": "missed, with an error in a change of 13% (15% among films), against a bar of 10% and 69% for predicting no change", "least_change_taken_as_resolved": "17%"}}}, "atoms_in_the_cell": {"Nb": 6, "O": 69, "Si": 8, "Ti": 10, "Zr": 9}, "density_g_per_cm3": 3.992, "youngs_modulus_gpa": 104.433, "mean_coordination": 5.394, "mean_bond_length_angstrom": 1.938, "formation_energy_ev_per_atom": -3.198, "static_dielectric_constant": 17.556, "refractive_index": 2.059, "tauc_gap_ev": 4.512, "bulk_modulus_gpa": 81.961, "shear_modulus_gpa": 40.552, "electronic_dielectric_constant": 4.064, "hse06_gap_between_levels_at_gamma_ev": 4.469, "failures": [], "structure_from_the_learned_potential": {"cubic_cell_side_angstrom": 11.019, "positions_angstrom": {"Nb": [[2.102, 8.04, 9.64], [3.385, 2.865, 3.145], [4.514, 8.966, 7.828], [5.952, 4.403, 1.171], [6.055, 6.181, 5.425], [9.31, 8.137, 0.814]], "O": [[7.844, 2.03, 6.412], [8.338, 5.896, 8.966], [0.846, 1.422, 7.823], [4.892, 3.221, 10.948], [6.809, 5.873, 2.005], [10.461, 4.82, 3.376], [1.722, 6.201, 5.808], [0.176, 8.094, 9.35], [5.233, 0.551, 5.352], [2.767, 9.699, 3.273], [7.343, 2.455, 1.423], [8.327, 8.544, 10.122], [10.881, 1.613, 10.516], [4.17, 5.535, 5.918], [10.887, 10.135, 3.316], [3.658, 2.737, 5.043], [2.345, 9.432, 8.053], [2.34, 6.176, 9.67], [5.024, 3.741, 2.715], [3.643, 10.883, 0.763], [10.483, 3.392, 6.293], [8.665, 0.31, 10.548], [4.356, 10.793, 7.928], [5.946, 10.6, 10.613], [0.324, 8.075, 6.811], [7.929, 0.498, 3.311], [6.444, 6.698, 7.173], [1.423, 2.003, 3.771], [1.395, 5.314, 1.035], [3.989, 8.89, 9.921], [4.033, 4.353, 8.898], [2.411, 4.735, 3.497], [1.968, 8.338, 0.407], [7.528, 0.148, 8.169], [9.983, 4.102, 10.165], [10.341, 1.007, 4.993], [4.114, 1.179, 2.941], [4.607, 5.609, 0.679], [4.979, 8.902, 1.392], [2.64, 2.939, 1.325], [1.213, 0.391, 1.621], [10.523, 9.631, 0.556], [7.04, 7.464, 4.47], [5.232, 8.992, 6.061], [3.384, 1.438, 9.463], [6.745, 2.419, 9.081], [2.738, 0.821, 6.322], [7.243, 4.833, 5.215], [3.511, 7.341, 7.876], [10.278, 10.26, 8.385], [9.738, 1.789, 1.867], [6.275, 8.789, 8.692], [8.953, 8.232, 7.552], [1.648, 3.343, 9.9], [9.227, 6.307, 0.376], [8.453, 2.771, 3.968], [7.56, 10.368, 5.541], [0.536, 5.518, 7.887], [4.717, 6.717, 3.8], [9.946, 6.101, 5.801], [5.676, 9.7, 3.634], [1.856, 7.244, 3.305], [1.926, 3.57, 7.036], [10.74, 7.492, 2.036], [7.955, 8.552, 1.913], [9.191, 2.284, 8.655], [4.827, 2.338, 7.289], [1.464, 10.779, 9.919], [7.614, 4.273, 10.907]], "Si": [[7.787, 1.753, 7.994], [6.006, 10.148, 5.177], [8.806, 5.206, 10.323], [4.199, 1.564, 6.045], [4.626, 9.8, 0.066], [8.262, 1.906, 2.618], [10.448, 8.698, 8.001], [0.28, 6.457, 6.552]], "Ti": [[4.185, 10.405, 2.613], [4.841, 2.677, 9.104], [0.723, 5.843, 2.544], [0.095, 0.856, 2.976], [2.456, 0.253, 8.201], [2.998, 6.18, 4.37], [7.614, 7.45, 8.374], [7.412, 10.2, 9.665], [8.495, 0.891, 5.073], [10.621, 10.826, 10.109]], "Zr": [[2.829, 5.326, 7.559], [2.978, 4.611, 10.914], [0.172, 3.345, 8.474], [1.126, 9.076, 2.197], [1.075, 2.128, 5.829], [1.976, 1.493, 0.004], [8.842, 2.349, 10.813], [9.316, 4.4, 4.969], [6.2, 7.703, 2.674]]}}, "structure_relaxed_by_dft": {"cubic_cell_side_angstrom": 10.984, "positions_angstrom": {"Nb": [[2.074, 8.032, 9.618], [3.375, 2.878, 3.142], [4.502, 8.91, 7.803], [5.953, 4.383, 1.16], [6.028, 6.164, 5.426], [9.287, 8.123, 0.813]], "O": [[7.811, 2.056, 6.379], [8.349, 5.876, 8.914], [0.862, 1.4, 7.809], [4.863, 3.184, 10.93], [6.809, 5.843, 2.002], [10.436, 4.783, 3.393], [1.694, 6.155, 5.771], [0.139, 8.085, 9.311], [5.249, 0.537, 5.329], [2.774, 9.692, 3.295], [7.28, 2.436, 1.397], [8.309, 8.519, 10.075], [10.859, 1.6, 10.474], [4.145, 5.518, 5.894], [10.842, 10.12, 3.33], [3.676, 2.728, 5.031], [2.32, 9.388, 8.014], [2.323, 6.171, 9.65], [5.01, 3.746, 2.713], [3.604, 10.856, 0.766], [10.461, 3.376, 6.307], [8.639, 0.3, 10.502], [4.341, 10.738, 7.881], [5.911, 10.609, 10.574], [0.316, 8.043, 6.771], [7.895, 0.484, 3.292], [6.378, 6.678, 7.186], [1.425, 2.005, 3.754], [1.37, 5.312, 1.044], [3.976, 8.861, 9.889], [4.046, 4.35, 8.876], [2.405, 4.714, 3.482], [1.947, 8.34, 0.42], [7.487, 0.145, 8.12], [9.965, 4.073, 10.132], [10.302, 1.033, 4.978], [4.113, 1.185, 2.932], [4.617, 5.598, 0.636], [4.968, 8.883, 1.38], [2.624, 2.927, 1.326], [1.191, 0.384, 1.617], [10.485, 9.616, 0.557], [7.028, 7.429, 4.464], [5.237, 8.943, 6.04], [3.375, 1.426, 9.421], [6.753, 2.423, 9.075], [2.745, 0.802, 6.283], [7.205, 4.805, 5.241], [3.472, 7.311, 7.832], [10.239, 10.248, 8.316], [9.683, 1.797, 1.841], [6.254, 8.757, 8.693], [8.897, 8.225, 7.489], [1.669, 3.337, 9.864], [9.228, 6.293, 0.369], [8.389, 2.767, 3.938], [7.569, 10.314, 5.533], [0.532, 5.492, 7.872], [4.697, 6.703, 3.779], [9.879, 6.069, 5.798], [5.685, 9.658, 3.616], [1.843, 7.231, 3.301], [1.944, 3.541, 7.005], [10.691, 7.493, 2.066], [7.918, 8.548, 1.896], [9.182, 2.244, 8.618], [4.84, 2.302, 7.284], [1.469, 10.718, 9.888], [7.597, 4.272, 10.864]], "Si": [[7.762, 1.75, 7.96], [6.015, 10.094, 5.16], [8.802, 5.195, 10.284], [4.212, 1.547, 6.029], [4.603, 9.785, 0.066], [8.203, 1.898, 2.594], [10.397, 8.682, 7.945], [0.264, 6.42, 6.531]], "Ti": [[4.192, 10.389, 2.619], [4.838, 2.678, 9.098], [0.691, 5.839, 2.554], [0.078, 0.87, 2.968], [2.456, 0.245, 8.166], [2.988, 6.166, 4.351], [7.591, 7.427, 8.348], [7.374, 10.174, 9.629], [8.463, 0.887, 5.054], [10.59, 10.776, 10.054]], "Zr": [[2.822, 5.299, 7.536], [2.951, 4.617, 10.893], [0.172, 3.311, 8.454], [1.133, 9.066, 2.222], [1.093, 2.116, 5.809], [1.98, 1.477, 0.011], [8.813, 2.337, 10.773], [9.267, 4.353, 4.988], [6.193, 7.68, 2.663]]}}, "run_times": ["melt and quench on the learned potential PET-MAD-S 1.6 (with VASP's single points, to correct its pressure), 6 runs (98 to 102 atoms): 8,837 to 13,035 s each on 4 vCPUs (AMD EPYC).", "r²SCAN+rVV10 relaxation in VASP, 6 runs (98 to 102 atoms): 673 to 1,395 s each on 16 vCPUs (AMD EPYC).", "r²SCAN response to a field in VASP, 4 runs (98 to 102 atoms): 2,240 to 3,496 s each on 16 vCPUs (AMD EPYC).", "r²SCAN+rVV10 force constants in VASP, 4 runs (98 to 102 atoms): 668 to 1,092 s each on 16 vCPUs (AMD EPYC, Intel Xeon).", "r²SCAN+rVV10 elastic constants in VASP, 6 runs (98 to 102 atoms): 707 to 1,842 s each on 16 vCPUs (AMD EPYC).", "HSE06 levels in VASP, 4 runs (98 to 102 atoms): 132 to 309 s each on 16 vCPUs (AMD EPYC).", "r²SCAN optical spectrum in VASP, 4 runs (98 to 102 atoms): 646 to 1,004 s each on 16 vCPUs (AMD EPYC).", "r²SCAN response to a field in VASP (again, by damped steps, as the Born charges had missed their sum rule) (98 atoms): 5,929 s on 16 vCPUs (AMD EPYC)."]}